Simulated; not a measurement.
{"material": "amorphous Zn₆₅In₁₄Ge₁₃Si₈ oxide", "family": "amorphous oxide semiconductors", "design": {"base": "Zn", "second": "Ge", "second_percent": 13, "third": "Si", "third_percent": 8, "fourth": "In", "fourth_percent": 14}, "nominal_atomic_percent": {"Ge": 5.7, "In": 6.14, "O": 56.14, "Si": 3.51, "Zn": 28.51}, "method": "One cell of this glass, which learned potentials quenched from the melt and DFT then relaxed. One cell's values scatter about the glass's. Springs kept the hot anions from pairing. So fast a quench leaves more disorder than a real glass has, and the composition may really crystallise or unmix. VASP then calculated the cells in r²SCAN+rVV10 at one k-point, without spin. A cell counts as relaxed if no force is over 0.15 eV/Å. A learned potential proposes how the ions follow a strain or a field, and directions in which it slides are pinned. That can leave one cell's modulus a fifth too high. The moduli are Voigt's averages, an upper bound. Neighbours are counted within 1.32 times the cation's usual distance to its three nearest anions, and their means are over the cations. The mean bond length averages each kind of bond's median. The formation energy is from the elements' crystals and molecules, whose runs had their own cutoff and k-meshes, with no correction. The electrons' responses are plain r²SCAN's. The spectrum is of independent electrons on a finer mesh, with the empty bands raised by HSE06's shift. Tauc's line is fitted where α is 30,000 to 200,000 per cm, and no gap is given where it ends well below the cells' lowest transitions. The index is at 633 nm, from ε∞ in a finite field, with that spectrum's dispersion.", "check_against_measurements": {"summary": "Against measurements on dense films and bulk glasses of oxides and oxynitrides, this method's mean error, and its root-mean-square error in a change, were: density 1% low and 5% (45 cases); Young's modulus 18% low and 21% (29 cases); index 1% high and 3% (34 cases); dielectric constant κ 3% low and 37% (76 cases); Tauc gap 13% low and 23% (31 cases, and 1 with no value). Over amorphous materials of all sorts, they were 1% high and 2% for 50 bond lengths, and 1% high and 13% for 53 coordination numbers. No formation energy or thermal conductivity was compared.", "properties": {"density": {"bar": "met", "least_change_taken_as_resolved": "12%"}, "Young's modulus": {"bar": "missed, with an error in a change of 21% (23% among films), against a bar of 11% and 64% for predicting no change", "least_change_taken_as_resolved": "26%"}, "refractive index": {"bar": "missed, with an error in a change of 4.1% among films, against a bar of 3.5% and 19% for predicting no change", "least_change_taken_as_resolved": "7%"}, "dielectric constant κ": {"bar": "missed, with an error in a change of 37% (45% among films), against a bar of 15% and 90% for predicting no change", "least_change_taken_as_resolved": "57%"}, "mean bond length": {"bar": "missed, with an error in a change of 2.7% among films, against a bar of 2% and 22% for predicting no change", "least_change_taken_as_resolved": "4%"}, "mean coordination number": {"bar": "missed, with an error in a change of 13% (15% among films), against a bar of 10% and 69% for predicting no change", "least_change_taken_as_resolved": "17%"}}}, "atoms_in_the_cell": {"Ge": 6, "In": 6, "O": 55, "Si": 3, "Zn": 28}, "density_g_per_cm3": 5.393, "youngs_modulus_gpa": 96.743, "mean_coordination": 4.395, "mean_bond_length_angstrom": 1.964, "formation_energy_ev_per_atom": -1.762, "bulk_modulus_gpa": 86.72, "shear_modulus_gpa": 36.81, "failures": [], "structure_from_the_learned_potential": {"cubic_cell_side_angstrom": 10.696, "positions_angstrom": {"Ge": [[0.039, 2.692, 0.278], [4.288, 3.391, 7.457], [0.912, 3.164, 5.577], [8.052, 0.823, 6.073], [8.338, 4.024, 5.66], [1.471, 10.638, 2.824]], "In": [[3.154, 5.307, 4.258], [10.582, 6.219, 5.459], [2.508, 8.422, 5.436], [5.42, 8.278, 3.397], [8.217, 6.712, 3.403], [8.253, 6.716, 8.506]], "O": [[6.653, 7.376, 4.755], [5.105, 5.672, 0.356], [4.145, 3.765, 3.113], [3.792, 0.651, 10.406], [1.525, 3.75, 4.05], [7.97, 5.193, 9.905], [6.643, 2.128, 9.957], [3.779, 6.697, 5.811], [8.052, 7.842, 10.437], [7.424, 2.435, 5.766], [4.093, 9.5, 4.492], [10.607, 3.126, 9.244], [9.954, 3.939, 1.185], [7.014, 8.098, 2.018], [7.067, 10.2, 0.174], [1.508, 0.954, 8.58], [0.321, 1.212, 2.749], [8.788, 8.587, 7.73], [5.339, 10.327, 2.536], [4.704, 1.728, 7.545], [1.925, 6.438, 0.851], [4.227, 8.585, 10.663], [5.006, 1.26, 4.745], [1.223, 9.517, 4.141], [9.077, 0.256, 4.783], [9.894, 1.116, 10.668], [7.929, 2.005, 2.312], [1.059, 7.5, 6.751], [0.904, 8.993, 9.643], [5.532, 4.509, 8.083], [8.542, 0.74, 7.788], [10.422, 6.257, 9.242], [5.56, 9.903, 8.411], [9.919, 2.891, 5.969], [3.907, 3.932, 5.859], [4.289, 6.632, 2.867], [9.318, 7.804, 4.945], [3.0, 0.866, 3.059], [1.743, 2.627, 0.717], [6.651, 4.652, 5.24], [0.339, 10.305, 6.771], [7.212, 5.235, 2.2], [3.097, 3.707, 8.752], [1.507, 6.67, 4.131], [6.342, 7.24, 7.689], [9.716, 6.731, 1.936], [1.108, 4.708, 6.582], [6.821, 10.244, 6.047], [1.827, 1.75, 6.061], [9.177, 4.835, 4.251], [1.615, 9.71, 1.369], [2.968, 10.111, 6.802], [8.945, 5.226, 6.93], [3.214, 6.789, 8.806], [9.159, 9.659, 1.623]], "Si": [[1.718, 0.434, 7.046], [4.387, 0.245, 3.703], [7.876, 8.962, 0.911]], "Zn": [[10.184, 1.325, 8.552], [5.337, 0.987, 9.221], [10.25, 9.503, 5.127], [5.733, 6.105, 6.212], [9.711, 5.688, 0.303], [4.872, 8.093, 8.795], [2.423, 2.793, 2.563], [7.597, 8.414, 6.091], [4.932, 0.019, 6.557], [5.441, 3.131, 4.737], [10.505, 4.645, 8.155], [8.513, 3.791, 2.498], [7.806, 1.374, 0.531], [2.48, 6.08, 7.204], [5.313, 4.904, 2.178], [9.155, 0.715, 2.92], [1.442, 7.075, 9.818], [4.138, 5.211, 9.51], [0.036, 8.729, 7.938], [6.953, 6.301, 0.517], [2.618, 9.771, 10.279], [5.111, 10.192, 0.638], [6.843, 3.823, 9.342], [0.851, 6.82, 2.336], [10.615, 9.927, 0.378], [7.473, 9.877, 8.504], [3.716, 7.035, 1.004], [2.646, 2.085, 9.75]]}}, "structure_relaxed_by_dft": {"cubic_cell_side_angstrom": 10.647, "positions_angstrom": {"Ge": [[0.036, 2.658, 0.272], [4.241, 3.376, 7.382], [0.904, 3.134, 5.531], [7.97, 0.803, 6.071], [8.297, 3.992, 5.643], [1.454, 10.59, 2.827]], "In": [[3.128, 5.289, 4.201], [10.54, 6.181, 5.425], [2.493, 8.372, 5.397], [5.389, 8.248, 3.376], [8.161, 6.665, 3.415], [8.249, 6.679, 8.461]], "O": [[6.599, 7.344, 4.737], [5.102, 5.639, 0.333], [4.118, 3.738, 3.063], [3.786, 0.663, 10.39], [1.506, 3.741, 4.005], [7.963, 5.165, 9.856], [6.58, 2.137, 9.931], [3.76, 6.662, 5.778], [8.08, 7.811, 10.386], [7.349, 2.431, 5.811], [4.052, 9.472, 4.438], [10.535, 3.08, 9.187], [9.915, 3.913, 1.181], [6.965, 8.047, 1.991], [7.091, 10.146, 0.142], [1.528, 0.954, 8.556], [0.309, 1.224, 2.715], [8.749, 8.566, 7.715], [5.363, 10.309, 2.517], [4.594, 1.7, 7.506], [1.9, 6.373, 0.858], [4.214, 8.547, 10.628], [4.98, 1.279, 4.718], [1.19, 9.504, 4.168], [9.019, 0.269, 4.781], [9.836, 1.08, 10.622], [7.859, 2.0, 2.326], [1.05, 7.462, 6.721], [0.908, 8.96, 9.617], [5.516, 4.479, 7.99], [8.451, 0.732, 7.788], [10.4, 6.233, 9.187], [5.546, 9.853, 8.376], [9.861, 2.849, 5.937], [3.882, 3.925, 5.783], [4.271, 6.594, 2.848], [9.253, 7.75, 4.949], [2.989, 0.869, 3.011], [1.744, 2.615, 0.692], [6.637, 4.648, 5.169], [0.309, 10.292, 6.776], [7.193, 5.202, 2.19], [3.053, 3.739, 8.675], [1.509, 6.676, 4.105], [6.328, 7.2, 7.656], [9.66, 6.736, 1.939], [1.107, 4.672, 6.539], [6.738, 10.184, 5.961], [1.842, 1.733, 6.021], [9.162, 4.804, 4.237], [1.61, 9.588, 1.412], [2.949, 10.031, 6.777], [8.903, 5.191, 6.91], [3.213, 6.781, 8.756], [9.129, 9.61, 1.679]], "Si": [[1.721, 0.43, 7.024], [4.379, 0.268, 3.663], [7.872, 8.907, 0.924]], "Zn": [[10.138, 1.279, 8.479], [5.302, 0.987, 9.157], [10.162, 9.446, 5.147], [5.693, 6.061, 6.18], [9.708, 5.675, 0.32], [4.843, 8.059, 8.748], [2.407, 2.788, 2.522], [7.493, 8.366, 6.125], [4.889, 10.636, 6.521], [5.432, 3.134, 4.671], [10.479, 4.607, 8.126], [8.505, 3.769, 2.514], [7.775, 1.394, 0.531], [2.466, 6.038, 7.171], [5.306, 4.858, 2.143], [9.087, 0.697, 2.916], [1.459, 7.044, 9.775], [4.156, 5.203, 9.432], [0.045, 8.682, 7.915], [6.944, 6.27, 0.514], [2.609, 9.749, 10.253], [5.119, 10.151, 0.629], [6.84, 3.806, 9.255], [0.847, 6.939, 2.314], [10.57, 9.87, 0.394], [7.464, 9.815, 8.606], [3.695, 6.987, 0.995], [2.668, 2.105, 9.691]]}}, "run_times": ["melt and quench on the learned potential PET-MAD-S 1.6 (with VASP's single points, to correct its pressure), 6 runs (98 to 103 atoms): 1,732 to 3,766 s each on 16 vCPUs (AMD EPYC, Intel Xeon).", "r²SCAN+rVV10 relaxation in VASP, 6 runs (98 to 103 atoms): 644 to 2,213 s each on 16 vCPUs (AMD EPYC, Intel Xeon).", "r²SCAN response to a field in VASP, 4 runs (98 atoms): 2,134 to 3,719 s each on 16 vCPUs (AMD EPYC, Intel Xeon).", "r²SCAN+rVV10 force constants in VASP, 4 runs (98 atoms): 1,519 to 3,975 s each on 16 vCPUs (AMD EPYC, Intel Xeon).", "r²SCAN+rVV10 elastic constants in VASP, 6 runs (98 to 103 atoms): 2,304 to 5,251 s each on 16 vCPUs (AMD EPYC, Intel Xeon).", "HSE06 levels in VASP, 4 runs (98 atoms): 214 to 363 s each on 16 vCPUs (AMD EPYC, Intel Xeon).", "r²SCAN optical spectrum in VASP, 4 runs (98 atoms): 1,395 to 2,148 s each on 16 vCPUs (AMD EPYC)."]}